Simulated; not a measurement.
{"title": "Co-reactant's ligand exchange, on α-cristobalite SiO₂(101) with 4.9 single silanols per nm²: first SiH₂(NHtBu)₂ binds at O–H and loses NHtBu as tBuNH₂; and in this step NH₃ replaces the grafted group's NHtBu with NH₂, releasing tBuNH₂", "sort": "co-reactant's ligand exchange", "process": "Steps of this sort occur in a co-reactant's half-cycle of atomic layer deposition. These molecules and this surface are one of many combinations that were calculated for comparison, and need not be a working process.", "equation": "O–SiH₂(NHtBu)* + NH₃ → O–SiH₂(NH₂)* + tBuNH₂", "notation": "A star marks what is bound to the surface. The atoms before a grafted atom count the surface's hydrogens that its ligands have taken, and it may be bonded to more. NHtBu is tert-butylamido.", "surface": "α-cristobalite SiO₂(101) with 4.9 single silanols per nm², carrying the product of O–H* + SiH₂(NHtBu)₂ → O–SiH₂(NHtBu)* + tBuNH₂. Its Si atom is bonded to one O of the face's own", "molecules": ["SiH₂(NHtBu)₂, bis(tert-butylamino)silane (BTBAS)", "NH₃, ammonia", "tBuNH₂, tert-butylamine"], "series": [{"series": "on several surfaces: first SiH₂(NHtBu)₂ binds at X–H and loses NHtBu as tBuNH₂; and in this step NH₃ replaces the grafted group's NHtBu with NH₂, releasing tBuNH₂", "what_changes": "the surface", "here": "α-cristobalite SiO₂(101) with 4.9 single silanols per nm²"}, {"series": "on α-cristobalite SiO₂(101) with 4.9 single silanols per nm²: first SiH₂L₂ binds at O–H and loses L as HL; and in this step NH₃ replaces the grafted group's L with NH₂, releasing HL", "what_changes": "the ligand L", "here": "NHtBu"}, {"series": "on α-cristobalite SiO₂(101) with 4.9 single silanols per nm²: first SiH₂(NHtBu)₂ binds at O–H and loses NHtBu as tBuNH₂; and in this step NH₃ replaces the grafted group's L with NH₂, releasing HL", "what_changes": "which ligand L reacts", "here": "NHtBu"}, {"series": "on α-cristobalite SiO₂(101) with 4.9 single silanols per nm²: first SiH₂(NHtBu)₂ binds at O–H and loses NHtBu as tBuNH₂; and in this step HY replaces the grafted group's NHtBu with Y, releasing tBuNH₂", "what_changes": "the molecule HY", "here": "NH₃"}], "method": {"slab": "The slab was cut from the bulk crystal, with two sheets of tetrahedra. Its lowest layers are held at the bulk's places, and their cut bonds are capped with H. Its top was annealed with the learned potential PET-MAD-S 1.6, and r²SCAN+rVV10 then chose among several forms. The cell has r²SCAN+rVV10's own lattice constants. For this record DFT relaxed all but the 40 held atoms of the slab's 129 (Si₃₃C₄H₂₇NO₆₄), in a periodic cell of 12.86 by 12.86 Å at 99° (1.63 nm²) that is 25 Å high.", "dft": "Plane-wave PAW DFT in our DFT code, with a cutoff of 540 eV (around which the plane waves fade out), the Γ point alone, Gaussian smearing of 0.01 eV and a dipole correction. Each gas is one molecule in a box, at the same cutoff. Structures were converged on r²SCAN+rVV10's own forces, to 0.03 eV/Å unless a doubt says otherwise, by our optimiser, in which a learned potential only chooses the next point. Each energy is then a single point with a search for lower electronic states, magnetic ones included. The values in HSE06-D3(BJ), rev-vdW-DF2, RPBE and ωB97M-V are such single points on r²SCAN+rVV10's structures, and not those methods' own minima or saddles. RPBE has no dispersion term, so can put a state that dispersion binds, as it does a large adsorbed molecule, far too high.", "search": "Paths were searched with the potential PET-MAD (PET-MAD-S 1.6, learned from r²SCAN without spin), with D3(BJ) added. From 3 choices of reacting atoms it relaxed 196 poses with the bonds half made, tried to climb from 27 of them to saddles, and drove the bonds from 20 other starts, and found 35 paths, repeats included. The choices were of these sorts: at the grafted Si, with the molecule's hydrogen going straight to the NHtBu; at the grafted Si, with the molecule's proton passed on by an OH bonded to one Si. A second learned potential made 139 further searches for saddles and relaxed 200 poses of the adsorbed gas. 4 of the lowest paths were then tried in DFT. The record gives one that runs downhill from the gas if there is one, and otherwise the lowest, preferring those without side reactions. Each saddle has a negative curvature in DFT, and was followed down on both sides. A lower path, or another reaction altogether, may exist. Any barrier between the gas and the path's start wasn't searched for in DFT.", "clusters": "A value “on a cluster” is the slab's in ωB97M-V, plus the named method's less ωB97M-V's on C4H20N2O2Si2, which is cut from each structure around the reacting atoms, with H on its 4 cut bonds. A gas is its own cluster. Those runs are our DFT code's, all-electron and scalar-relativistic, with the functionals in x2c-TZVPPall with added diffuse functions, and with no counterpoise correction. CCSD(T) is on restricted Hartree–Fock orbitals, with a frozen core and frozen natural orbitals, in x2c-TZVPPall, and MP2 adds the step to x2c-QZVPPall with diffuse functions, without extrapolating. Whatever the cluster leaves out, such as most of a molecule's binding by dispersion, stays the hybrid's. As a test of the cut, the change from r²SCAN+rVV10 to ωB97M-V in the barrier differs by 0.07 eV between cluster and slab, or 8% of that value.", "zero_point_terms": "They are harmonic, from the vibrations of 14 atoms at and around the reacting bonds, with all the others held. Each is for r²SCAN+rVV10's own states, and needn't suit a method whose value is between others. None is given for a value whose free molecule isn't wholly among those atoms.", "warnings": "The optimiser's points go through the program's interface for dynamics, which can warn of a trajectory's energy whenever the search jumps to an unrelated structure. A real change of electronic state at a given structure shows against its single point, and is then listed as a doubt."}, "known_errors": ["This sort of step missed our check against measurements. Against 4 measured apparent activation energies, of silanes with silica's OH and of water with Al–CH₃, with zero-point terms added, r²SCAN+rVV10 was off by 0.27 eV on average (31% of their mean size), and too low in 2. On the same structures the error was 0.26 eV (30%) in HSE06-D3(BJ), 0.28 eV (33%) in rev-vdW-DF2, 0.48 eV (56%) in RPBE. Of 5 differences over 0.3 eV between those cases, r²SCAN+rVV10 had the right sign in 3, and was off by 0.45 eV (55%) on average. One reference was measured in supercritical CO₂, and one is our slope through two measured rates. No barrier of a metal precursor, or on a nitride, was checked. As a rough test of energies, one molecule's ligand exchanges in r²SCAN+rVV10 released this share of a whole cycle's measured heat, which includes the film's condensation: 72% for Al₂O₃.", "In 97 random steps of this kind, searched with one potential, a second search with twice the tries found a path more than 0.1 eV lower, or one with no barrier, in 16, where barriers averaged 0.9 eV. Three slower ones hadn't ended, and neither search can find a mechanism that wasn't among its routes.", "On our structures, mostly of non-metals, VASP's single points repeated 133 of r²SCAN+rVV10's barriers to 0.008 eV on average (1% of their mean size), and 159 reaction energies to 0.012 eV (1%). A finer k-mesh moved such values by under 0.01 eV on average (under 1%), and by 0.17 eV at most.", "Energies are electronic ones, extrapolated to no smearing, with no zero-point, thermal or entropy terms and no spin–orbit coupling. They hold for this slab and coverage, and the slab's size wasn't varied for this case."], "doubts": ["Some of these results are doubtful; see the notes after them."], "reacting_bonds": {"site_and_mechanism": "at the grafted Si, with the molecule's proton passed on by an OH bonded to one Si", "bonds_to_form": ["Si112–N130", "H131–O98", "H101–N119"], "bonds_to_break": ["N130–H131", "O98–H101"], "bonds_free_to_break_or_stay": ["Si112–N119"]}, "outcome": "Two saddles were found on the path. The path's largest rise is from the adsorbed complex to the products apart.", "values": [{"quantity": "barrier", "definition": "The energy of saddle 2 less that of the adsorbed complex. It's the path's largest rise from a minimum to a later saddle. The path itself starts 0.35 eV above the latter, and no barrier between those two was calculated.", "eV": {"r²SCAN+rVV10": 0.86, "CCSD(T) on a cluster": 0.99, "HSE06-D3(BJ)": 0.95, "rev-vdW-DF2": 0.87, "RPBE": 1.23, "ωB97M-V": 0.93}, "agreement": "The slab's 4 methods with dispersion span 0.09 eV, or 10% of r²SCAN+rVV10's value.", "zero_point_term_to_add_eV": {"r²SCAN+rVV10": -0.03}}, {"quantity": "saddle's energy from the gas", "definition": "The energy of saddle 2 less that of the reactants apart. It's negative where the saddle lies below the gas's level.", "eV": {"r²SCAN+rVV10": 0.17, "CCSD(T) on a cluster": 0.38, "HSE06-D3(BJ)": 0.27, "rev-vdW-DF2": 0.22, "RPBE": 0.89, "ωB97M-V": 0.32}, "agreement": "The slab's 4 methods with dispersion agree on the sign, and span 0.15 eV, or 88% of r²SCAN+rVV10's value. RPBE, without dispersion, has the same sign as r²SCAN+rVV10.", "zero_point_term_to_add_eV": {"r²SCAN+rVV10": 0.08}}, {"quantity": "reverse barrier", "definition": "The energy of saddle 2 less that of the path's end. It's the largest such rise on the way back from the path's end.", "eV": {"r²SCAN+rVV10": 0.19, "CCSD(T) on a cluster": 0.3, "HSE06-D3(BJ)": 0.25, "rev-vdW-DF2": 0.17, "RPBE": 0.3, "ωB97M-V": 0.29}, "agreement": "The slab's 4 methods with dispersion span 0.12 eV, or 63% of r²SCAN+rVV10's value.", "zero_point_term_to_add_eV": {"r²SCAN+rVV10": -0.1}}, {"quantity": "largest rise", "definition": "Each method's own largest rise from one state to a later one, between the reactants and the products, among the states that it calculated. In r²SCAN+rVV10 it's from the adsorbed complex to the products apart.", "eV": {"r²SCAN+rVV10": 1.1, "CCSD(T) on a cluster": 1.05, "HSE06-D3(BJ)": 1.13, "rev-vdW-DF2": 1.07, "RPBE": 1.23, "ωB97M-V": 1.04}, "agreement": "The slab's 4 methods with dispersion span 0.09 eV, or 8% of r²SCAN+rVV10's value."}, {"quantity": "adsorption energy", "definition": "The energy of the adsorbed complex less that of the reactants apart. It's negative where the gas binds, before it reacts. Only places near the reacting sites were searched.", "eV": {"r²SCAN+rVV10": -0.68, "CCSD(T) on a cluster": -0.61, "HSE06-D3(BJ)": -0.68, "rev-vdW-DF2": -0.65, "RPBE": -0.34, "ωB97M-V": -0.61}, "agreement": "The slab's 4 methods with dispersion agree on the sign, and span 0.07 eV, or 10% of r²SCAN+rVV10's value. RPBE, without dispersion, has the same sign as r²SCAN+rVV10.", "zero_point_term_to_add_eV": {"r²SCAN+rVV10": 0.11}}, {"quantity": "reaction energy", "definition": "The energy of the products apart less that of the reactants apart. It's negative where the step releases energy. The surface after was relaxed from this path's end, and may not be in its lowest form.", "eV": {"r²SCAN+rVV10": 0.42, "CCSD(T) on a cluster": 0.44, "HSE06-D3(BJ)": 0.45, "rev-vdW-DF2": 0.43, "RPBE": 0.0, "ωB97M-V": 0.43}, "agreement": "The slab's 4 methods with dispersion agree on the sign, and span 0.03 eV, or 7% of r²SCAN+rVV10's value."}, {"quantity": "reaction energy to the lowest product found", "definition": "The same equation's energy, to the lowest product of a separate search over sites and conformers, which a learned potential proposed and DFT relaxed. No path to that product was calculated. This case's series take this value. Its route or site, before it relaxed: at the grafted Si, with the molecule's hydrogen going straight to the NHtBu. In it Si112 is bonded to H113, H114, O104 and N130; N130 is bonded to H133, H132 and Si112.", "eV": {"r²SCAN+rVV10": 0.15, "HSE06-D3(BJ)": 0.17, "rev-vdW-DF2": 0.14, "RPBE": -0.24, "ωB97M-V": 0.16}, "agreement": "The slab's 4 methods with dispersion agree on the sign, and span 0.03 eV, or 20% of r²SCAN+rVV10's value. RPBE, without dispersion, has the opposite sign to r²SCAN+rVV10."}, {"quantity": "reaction energy before anything leaves", "definition": "The energy of the path's end less that of the reactants apart.", "eV": {"r²SCAN+rVV10": -0.02, "CCSD(T) on a cluster": 0.08, "HSE06-D3(BJ)": 0.02, "rev-vdW-DF2": 0.05, "RPBE": 0.59, "ωB97M-V": 0.03}, "agreement": "The slab's 4 methods with dispersion lie on both sides of zero, and span 0.07 eV.", "zero_point_term_to_add_eV": {"r²SCAN+rVV10": 0.17}}, {"quantity": "desorption energy of what leaves", "definition": "The energy of the products apart less that of the path's end. It includes the surface's relaxation afterwards, and no barrier to it was searched for.", "eV": {"r²SCAN+rVV10": 0.44, "CCSD(T) on a cluster": 0.36, "HSE06-D3(BJ)": 0.42, "rev-vdW-DF2": 0.38, "RPBE": -0.59, "ωB97M-V": 0.4}, "agreement": "The slab's 4 methods with dispersion agree on the sign, and span 0.06 eV, or 14% of r²SCAN+rVV10's value. RPBE, without dispersion, has the opposite sign to r²SCAN+rVV10."}], "rate_constants": {"about": "log₁₀ of rates in s⁻¹ over one saddle at one site, by harmonic transition-state theory. Each takes its method's energies, and r²SCAN+rVV10's quantum vibrations of the atoms that the zero-point terms cover, with those under 50 cm⁻¹ raised to that. The spread is that of the methods with dispersion. It isn't the whole error, since tunnelling, other paths, anharmonic motion and the other atoms' entropy are left out. None is given where a barrier is too low for the theory, or from a molecule that the method binds by under 3kT. They haven't been checked against measurements, and aren't rates of growth or etching.", "tables": [{"of": "From the gas over saddle 2. It's for a free site and an ideal gas at 1 Torr, and holds while adsorbed molecules mostly desorb again. None is given where they would mostly fill the site. The products lie above this saddle, so the whole step can be far slower.", "rates": [{"celsius": 100, "log10_per_second": {"r²SCAN+rVV10": -1.7, "CCSD(T) on a cluster": -4.5, "HSE06-D3(BJ)": -3.0, "rev-vdW-DF2": -2.4, "RPBE": -11.4, "ωB97M-V": -3.7}, "spread_in_decades": 2.8}, {"celsius": 200, "log10_per_second": {"r²SCAN+rVV10": -1.1, "CCSD(T) on a cluster": -3.3, "HSE06-D3(BJ)": -2.2, "rev-vdW-DF2": -1.6, "RPBE": -8.8, "ωB97M-V": -2.7}, "spread_in_decades": 2.2}, {"celsius": 300, "log10_per_second": {"r²SCAN+rVV10": -0.7, "CCSD(T) on a cluster": -2.6, "HSE06-D3(BJ)": -1.6, "rev-vdW-DF2": -1.2, "RPBE": -7.1, "ωB97M-V": -2.1}, "spread_in_decades": 1.9}, {"celsius": 400, "log10_per_second": {"r²SCAN+rVV10": -0.5, "CCSD(T) on a cluster": -2.0, "HSE06-D3(BJ)": -1.2, "rev-vdW-DF2": -0.8, "RPBE": -5.8, "ωB97M-V": -1.6}, "spread_in_decades": 1.5}]}, {"of": "From the adsorbed complex over saddle 2. The molecule can desorb instead, so this doesn't rank gases by how readily they react. The products lie above this saddle, so the whole step can be far slower.", "rates": [{"celsius": 100, "log10_per_second": {"r²SCAN+rVV10": 0.6, "CCSD(T) on a cluster": -1.2, "HSE06-D3(BJ)": -0.7, "rev-vdW-DF2": 0.4, "RPBE": -4.4, "ωB97M-V": -0.4}, "spread_in_decades": 1.8}, {"celsius": 200, "log10_per_second": {"r²SCAN+rVV10": 2.9, "CCSD(T) on a cluster": 1.5, "HSE06-D3(BJ)": 1.9, "rev-vdW-DF2": 2.7, "RPBE": -1.1, "ωB97M-V": 2.1}, "spread_in_decades": 1.4}, {"celsius": 300, "log10_per_second": {"r²SCAN+rVV10": 4.4, "CCSD(T) on a cluster": 3.2, "HSE06-D3(BJ)": 3.5, "rev-vdW-DF2": 4.2, "RPBE": 1.1, "ωB97M-V": 3.7}, "spread_in_decades": 1.2}, {"celsius": 400, "log10_per_second": {"r²SCAN+rVV10": 5.4, "CCSD(T) on a cluster": 4.4, "HSE06-D3(BJ)": 4.7, "rev-vdW-DF2": 5.3, "RPBE": 2.6, "ωB97M-V": 4.8}, "spread_in_decades": 1.0}]}, {"of": "Backwards from the path's end over saddle 2. The molecule can desorb instead, so this doesn't rank gases by how readily they react.", "rates": [{"celsius": 100, "log10_per_second": {"r²SCAN+rVV10": 11.3, "CCSD(T) on a cluster": 9.8, "HSE06-D3(BJ)": 10.6, "rev-vdW-DF2": 11.6, "RPBE": null, "ωB97M-V": 9.9}, "spread_in_decades": 1.8}, {"celsius": 200, "log10_per_second": {"r²SCAN+rVV10": 11.6, "CCSD(T) on a cluster": 10.4, "HSE06-D3(BJ)": 11.0, "rev-vdW-DF2": 11.8, "RPBE": null, "ωB97M-V": 10.5}, "spread_in_decades": 1.4}, {"celsius": 300, "log10_per_second": {"r²SCAN+rVV10": 11.8, "CCSD(T) on a cluster": 10.8, "HSE06-D3(BJ)": 11.3, "rev-vdW-DF2": 12.0, "RPBE": null, "ωB97M-V": 10.9}, "spread_in_decades": 1.2}, {"celsius": 400, "log10_per_second": {"r²SCAN+rVV10": 11.9, "CCSD(T) on a cluster": 11.1, "HSE06-D3(BJ)": 11.5, "rev-vdW-DF2": 12.1, "RPBE": null, "ωB97M-V": 11.2}, "spread_in_decades": 1.0}]}]}, "notes": ["Where two minima follow each other on the path, the saddle between them wasn't located. They can differ in conformation or in bonding."], "states": {"about": "All of these are r²SCAN+rVV10's, unless a key names another method. An atom's number is its place in the cell, and a bonded neighbour is any atom within about 1.3 times the sum of the covalent radii, which at a saddle can be a mere contact. Energies count from the surface before the step, with any arriving gas far away. An imaginary wavenumber is from DFT's curvature along a direction that the optimiser's model gave, so its size is a lower limit. Stiff vibrations are the harmonic ones above 1300 cm⁻¹, of the atoms around the reacting bonds alone. A slab's gap and edges are those of the whole thin slab at its k-points, surface states and underside included, so they aren't the material's own. Where a molecule has no bound empty level, its LUMO is a state of its box. The dipole is the whole cell's, and is positive where its positive end is on top.", "in_order": [{"state": "the surface before the step", "is": "a minimum", "lengths_Å": {"H101–N119": 1.7, "O98–H101": 1.01, "Si112–N119": 1.74}, "stiff_vibrations_per_cm": [1400, 2214, 2223, 2801, 3417], "bonded_neighbours_Å": {"O98": "H101 1.01, Si74 1.61", "H101": "O98 1.01", "Si112": "H114 1.48, H113 1.48, O104 1.63, N119 1.74", "N119": "H129 1.02, C116 1.49, Si112 1.74"}, "bader_charges_e": {"O98": -1.52, "H101": 0.62, "Si112": 3.06, "N119": -1.55}, "gap_eV": {"r²SCAN+rVV10": 5.26, "HSE06-D3(BJ)": 6.12}, "band_edges_from_the_vacuum_eV": {"r²SCAN+rVV10": {"highest_filled": -6.43, "lowest_empty": -1.17}, "HSE06-D3(BJ)": {"highest_filled": -7.11, "lowest_empty": -0.99}}, "dipole_e_Å": 0.28}, {"state": "the arriving gas", "is": "a molecule of NH₃", "lengths_Å": {"N130–H131": 1.01}, "stiff_vibrations_per_cm": [1670, 1671, 3475, 3592, 3594], "bonded_neighbours_Å": {"N130": "H133 1.01, H131 1.01, H132 1.01", "H131": "N130 1.01"}, "bader_charges_e": {"N130": -1.05, "H131": 0.35}, "homo_lumo_gap_eV": {"r²SCAN+rVV10": 6.23, "HSE06-D3(BJ)": 6.76}}, {"state": "the adsorbed complex", "is": "a minimum off the path, the lowest that was found with the gas whole, which may lie at another site", "energy_eV": -0.68, "lengths_Å": {"N130–H131": 1.02, "N130–H103": 1.64, "H131–O98": 2.25}, "bonded_neighbours_Å": {"O98": "H101 1.01, Si74 1.62", "H103": "O100 1.02", "N130": "H133 1.01, H132 1.01, H131 1.02", "H131": "N130 1.02"}, "bader_charges_e": {"O98": -1.51, "H103": 0.64, "N130": -1.1, "H131": 0.42, "sum over the atoms from the gas": 0.08}, "gap_eV": {"r²SCAN+rVV10": 5.41, "HSE06-D3(BJ)": 6.19}, "dipole_e_Å": 0.59}, {"state": "the path's start", "is": "a minimum", "energy_eV": -0.33, "lengths_Å": {"Si112–N130": 3.04, "H131–O98": 5.01, "H101–N119": 1.68, "N130–H131": 1.02, "O98–H101": 1.02, "Si112–N119": 1.75}}, {"state": "saddle 1", "is": "a saddle", "energy_eV": -0.26, "lengths_Å": {"Si112–N130": 2.35, "H131–O98": 4.95, "H101–N119": 1.32, "N130–H131": 1.02, "O98–H101": 1.19, "Si112–N119": 1.82}, "angles_deg": {"H131–N130–Si112": 111, "N119–Si112–N130": 174, "N130–H131–O98": 89, "H101–O98–H131": 69, "O98–H101–N119": 176, "Si112–N119–H101": 100}, "imaginary_wavenumber_per_cm": 485, "bonded_neighbours_Å": {"O98": "H101 1.19, Si74 1.59", "H101": "O98 1.19, N119 1.32", "Si112": "H113 1.48, H114 1.48, O104 1.64, N119 1.82, N130 2.35", "N119": "H129 1.02, H101 1.32, C116 1.49, Si112 1.82", "N130": "H132 1.01, H133 1.01, H131 1.02, Si112 2.35", "H131": "N130 1.02"}, "bader_charges_e": {"O98": -1.54, "H101": 0.58, "Si112": 3.05, "N119": -1.45, "N130": -1.11, "H131": 0.39}, "gap_eV": {"r²SCAN+rVV10": 5.13, "HSE06-D3(BJ)": 5.93}, "dipole_e_Å": 0.56}, {"state": "intermediate 1", "is": "a minimum", "energy_eV": -0.33, "lengths_Å": {"Si112–N130": 2.16, "H131–O98": 4.69, "H101–N119": 1.09, "N130–H131": 1.02, "O98–H101": 1.56, "Si112–N119": 1.89}}, {"state": "intermediate 2", "is": "a minimum", "energy_eV": -0.15, "lengths_Å": {"Si112–N130": 2.06, "H131–O98": 1.7, "H101–N119": 1.06, "N130–H131": 1.04, "O98–H101": 1.7, "Si112–N119": 1.87}}, {"state": "saddle 2", "is": "a saddle", "energy_eV": 0.17, "lengths_Å": {"Si112–N130": 1.83, "H131–O98": 1.24, "H101–N119": 1.03, "N130–H131": 1.26, "O98–H101": 2.19, "Si112–N119": 1.91}, "angles_deg": {"H131–N130–Si112": 104, "N119–Si112–N130": 107, "N130–H131–O98": 178, "H101–O98–H131": 73, "O98–H101–N119": 148, "Si112–N119–H101": 103}, "imaginary_wavenumber_per_cm": 591, "bonded_neighbours_Å": {"O98": "H131 1.24, Si74 1.59", "H101": "N119 1.03", "Si112": "H114 1.49, H113 1.52, O104 1.74, N130 1.83, N119 1.91", "N119": "H101 1.03, H129 1.03, C116 1.52, Si112 1.91", "N130": "H132 1.01, H133 1.02, H131 1.26, Si112 1.83", "H131": "O98 1.24, N130 1.26"}, "bader_charges_e": {"O98": -1.56, "H101": 0.43, "Si112": 3.08, "N119": -1.31, "N130": -1.44, "H131": 0.58}, "gap_eV": {"r²SCAN+rVV10": 5.03, "HSE06-D3(BJ)": 5.8}, "dipole_e_Å": 0.34}, {"state": "the path's end", "is": "a minimum", "energy_eV": -0.02, "lengths_Å": {"Si112–N130": 1.8, "H131–O98": 0.98, "H101–N119": 1.03, "N130–H131": 1.98, "O98–H101": 2.04, "Si112–N119": 1.94}, "bonded_neighbours_Å": {"O98": "H131 0.98, Si74 1.62", "H101": "N119 1.03", "Si112": "H114 1.49, H113 1.52, O104 1.76, N130 1.80, N119 1.94", "N119": "H129 1.03, H101 1.03, C116 1.51, Si112 1.94", "N130": "H132 1.01, H133 1.02, Si112 1.80", "H131": "O98 0.98"}, "bader_charges_e": {"O98": -1.49, "H101": 0.43, "Si112": 3.08, "N119": -1.29, "N130": -1.5, "H131": 0.63}, "gap_eV": {"r²SCAN+rVV10": 4.85, "HSE06-D3(BJ)": 5.63}, "dipole_e_Å": 0.17}, {"state": "the surface after the step", "is": "a minimum", "lengths_Å": {"Si112–N130": 1.75, "H131–O98": 0.97, "N130–H131": 1.96}, "stiff_vibrations_per_cm": [1583, 2237, 2272, 3483, 3549, 3563], "bonded_neighbours_Å": {"O98": "H131 0.97, Si74 1.61", "Si112": "H113 1.47, H114 1.48, O104 1.62, N130 1.75", "N130": "H132 1.02, H133 1.02, Si112 1.75", "H131": "O98 0.97"}, "bader_charges_e": {"O98": -1.49, "Si112": 3.06, "N130": -1.54, "H131": 0.62}, "gap_eV": {"r²SCAN+rVV10": 6.43, "HSE06-D3(BJ)": 7.27}, "band_edges_from_the_vacuum_eV": {"r²SCAN+rVV10": {"highest_filled": -7.57, "lowest_empty": -1.14}, "HSE06-D3(BJ)": {"highest_filled": -8.28, "lowest_empty": -1.01}}, "dipole_e_Å": 0.32}, {"state": "the leaving gas", "is": "a molecule of C₄H₁₁N", "lengths_Å": {"H101–N119": 1.02}, "stiff_vibrations_per_cm": [1645, 3461, 3539], "bonded_neighbours_Å": {"H101": "N119 1.02", "N119": "H129 1.02, H101 1.02, C116 1.47"}, "bader_charges_e": {"H101": 0.33, "N119": -1.03}, "homo_lumo_gap_eV": {"r²SCAN+rVV10": 5.49, "HSE06-D3(BJ)": 5.94}}]}, "structures": {"about": "Positions in Å of the reacting groups and the atoms that hold them, with the vacuum along +z. The slab is periodic in its plane, so two bonded atoms may be printed a cell apart. The minima and saddles are r²SCAN+rVV10's.", "the path's start": "Si74 1.20 10.61 12.37; O98 1.30 11.27 13.83; H101 1.95 10.82 14.47; O104 4.90 11.65 14.23; Si112 4.01 11.73 15.60; H113 2.98 12.79 15.61; H114 4.89 11.84 16.78; C115 3.46 8.87 17.54; C116 2.44 9.53 16.61; C117 1.61 10.55 17.36; C118 1.54 8.46 16.00; N119 3.14 10.21 15.49; H120 2.96 8.34 18.36; H121 4.07 8.15 16.99; H122 4.13 9.62 17.98; H123 0.90 11.05 16.70; H124 1.05 10.07 18.16; H125 2.24 11.32 17.82; H126 1.02 7.90 16.78; H127 2.12 7.74 15.41; H128 0.79 8.90 15.35; H129 3.67 9.53 14.94; N130 5.00 14.58 15.24; H131 4.57 15.02 14.44; H132 4.72 15.13 16.05; H133 6.00 14.70 15.13", "saddle 1": "Si74 1.20 10.69 12.40; O98 1.36 11.43 13.80; H101 2.12 10.92 14.56; O104 4.88 11.67 14.21; Si112 4.07 11.88 15.62; H113 3.02 12.91 15.74; H114 4.86 11.60 16.84; C115 3.28 8.99 17.40; C116 2.28 9.74 16.51; C117 1.52 10.78 17.31; C118 1.31 8.74 15.88; N119 3.01 10.42 15.40; H120 2.75 8.45 18.19; H121 3.84 8.26 16.81; H122 3.98 9.67 17.87; H123 0.85 11.35 16.66; H124 0.92 10.30 18.09; H125 2.20 11.48 17.81; H126 0.77 8.20 16.66; H127 1.85 8.01 15.27; H128 0.58 9.25 15.25; H129 3.52 9.72 14.87; N130 5.35 13.86 15.70; H131 5.00 14.55 15.04; H132 5.34 14.29 16.62; H133 6.32 13.69 15.45", "saddle 2": "Si74 1.19 10.72 12.47; O98 1.32 11.45 13.88; H101 2.72 10.00 14.73; O104 4.78 11.51 14.16; Si112 4.19 11.51 15.79; H113 3.55 11.49 17.17; H114 5.58 11.65 16.32; C115 3.97 8.63 17.51; C116 2.89 8.87 16.46; C117 1.63 9.50 17.05; C118 2.52 7.56 15.77; N119 3.47 9.79 15.41; H120 3.60 7.93 18.27; H121 4.86 8.18 17.05; H122 4.25 9.56 18.00; H123 0.92 9.74 16.26; H124 1.16 8.78 17.72; H125 1.86 10.40 17.61; H126 2.11 6.86 16.50; H127 3.39 7.09 15.30; H128 1.75 7.72 15.01; H129 4.16 9.26 14.86; N130 2.93 12.75 15.29; H131 2.13 12.09 14.57; H132 2.43 13.16 16.07; H133 3.25 13.49 14.68", "the path's end": "Si74 1.18 10.66 12.42; O98 1.25 11.21 13.94; H101 2.68 10.04 14.80; O104 4.73 11.56 14.16; Si112 4.10 11.68 15.80; H113 3.39 11.66 17.15; H114 5.48 11.75 16.37; C115 4.03 8.81 17.59; C116 2.93 8.96 16.55; C117 1.64 9.52 17.13; C118 2.64 7.62 15.88; N119 3.45 9.89 15.47; H120 3.70 8.12 18.37; H121 4.94 8.41 17.15; H122 4.25 9.77 18.06; H123 0.91 9.69 16.35; H124 1.23 8.80 17.83; H125 1.81 10.46 17.66; H126 2.26 6.91 16.63; H127 3.53 7.19 15.43; H128 1.87 7.72 15.11; H129 4.16 9.39 14.93; N130 3.06 13.07 15.32; H131 1.81 11.95 14.26; H132 2.74 13.56 16.14; H133 3.50 13.72 14.68"}, "notes_on_the_results": {"doubts": ["Another proposed path, which might be lower, came to nothing in DFT. What stays took another site.", "At the path's end what is to leave is still bonded to an overfull atom (Si112–N119). No sound way on from there was found, so a higher saddle may follow."]}, "run_times": ["search for the lowest product with the learned potential PET-MAD and D3(BJ), 2 runs (133 to 145 atoms): 425 to 534 s each on 16 vCPUs (AMD EPYC, Intel Xeon).", "first guesses at the step's saddles with the learned potential PET-MAD and D3(BJ), 2 runs (133 to 145 atoms): 476 to 511 s each on 16 vCPUs (AMD EPYC).", "relaxations with a learned potential, and not DFT, 3 runs (117 to 133 atoms): 17 to 70 s each on one shared H100.", "checks of the proposed structures with the learned potential PET-MAD and D3(BJ), 3 runs (133 to 145 atoms): 68 to 206 s each on 8 vCPUs (AMD EPYC, Intel Xeon).", "r²SCAN+rVV10 relaxation in our DFT code, with the learned potential PET-MAD choosing the steps, 15 runs (112 to 133 atoms): 32 to 98 s each on 16 vCPUs (AMD EPYC, Intel Xeon).", "r²SCAN+rVV10 single point in our DFT code, with a search for lower electronic states, 21 runs (112 to 133 atoms): 43 to 127 s each on 16 vCPUs (AMD EPYC, Intel Xeon).", "r²SCAN+rVV10 relaxation of a molecule in our DFT code, with the learned potential PET-MAD choosing the steps (33 atoms): 33 s on 16 vCPUs (AMD EPYC).", "r²SCAN+rVV10 single point of a molecule in our DFT code, with a search for lower electronic states (33 atoms): 30 s on 16 vCPUs (AMD EPYC).", "search for the step's paths with the learned potential PET-MAD and D3(BJ) (133 atoms): 5,003 s on 16 vCPUs (AMD EPYC).", "searches for saddles and their ends with a learned potential, and not DFT, 3 runs (133 atoms): 21 to 91 s each on one shared H100.", "turning groups about their bonds, with no energies: 3 s on 4 vCPUs (AMD EPYC).", "r²SCAN+rVV10 relaxation of a molecule in our DFT code, with the learned potential PET-MAD choosing the steps, 3 runs (4 to 16 atoms): 14 to 41 s each on 8 vCPUs (AMD EPYC, Intel Xeon).", "r²SCAN+rVV10 single point of a molecule in our DFT code, with a search for lower electronic states, 3 runs (4 to 16 atoms): 18 to 52 s each on 8 vCPUs (AMD EPYC, Intel Xeon).", "r²SCAN+rVV10 search for saddles and their ends in our DFT code, with the learned potential PET-MAD choosing the steps, 2 runs (133 atoms): 894 to 4,671 s each on 16 vCPUs (AMD EPYC, Intel Xeon).", "rev-vdW-DF2 single point in our DFT code, with a search for lower electronic states, 2 runs (117 to 129 atoms): 50 to 53 s each on 16 vCPUs (AMD EPYC).", "RPBE single point in our DFT code, with a search for lower electronic states, 2 runs (117 to 129 atoms): 22 to 42 s each on 16 vCPUs (AMD EPYC).", "HSE06-D3(BJ) single point in our DFT code, with a search for lower electronic states (117 atoms): 156 s on 16 vCPUs (AMD EPYC).", "ωB97M-V single point in our DFT code, with a search for lower electronic states (117 atoms): 472 s on 16 vCPUs (AMD EPYC).", "rev-vdW-DF2 single point of a molecule in our DFT code, with a search for lower electronic states, 2 runs (4 to 16 atoms): 10 to 33 s each on 8 vCPUs (AMD EPYC).", "RPBE single point of a molecule in our DFT code, with a search for lower electronic states, 2 runs (4 to 16 atoms): 6 to 19 s each on 8 vCPUs (AMD EPYC).", "HSE06-D3(BJ) single point of a molecule in our DFT code, with a search for lower electronic states, 2 runs (4 to 16 atoms): 11 to 41 s each on 8 vCPUs (AMD EPYC).", "ωB97M-V single point of a molecule in our DFT code, with a search for lower electronic states, 2 runs (4 to 16 atoms): 31 to 103 s each on 8 vCPUs (AMD EPYC).", "HSE06-D3(BJ) single point in our DFT code, with a search for lower electronic states (129 atoms): 13 s on one H200.", "ωB97M-V single point in our DFT code, with a search for lower electronic states (129 atoms): 36 s on one H200.", "rev-vdW-DF2 single points on 5 structures in our DFT code, with a search for lower electronic states (133 atoms): 354 s on 16 vCPUs (Intel Xeon).", "RPBE single points on 5 structures in our DFT code, with a search for lower electronic states (133 atoms): 124 s on 16 vCPUs (AMD EPYC).", "HSE06-D3(BJ) single points on 5 structures in our DFT code, with a search for lower electronic states (133 atoms): 1,409 s on 16 vCPUs (Intel Xeon).", "ωB97M-V single points on 5 structures in our DFT code, with a search for lower electronic states (133 atoms): 2,693 s on 16 vCPUs (AMD EPYC).", "r²SCAN+rVV10 force constants by finite differences in our DFT code, 6 runs (117 to 133 atoms): 594 to 1,926 s each on 16 vCPUs (AMD EPYC, Intel Xeon).", "r²SCAN+rVV10 force constants by finite differences in our DFT code, 2 runs (4 to 16 atoms): 44 to 105 s each on 8 vCPUs (AMD EPYC).", "single points of a molecule or a capped cluster in HSE06-D3(BJ), ωB97M-V, r²SCAN+rVV10, in a triple-zeta basis, in our DFT code, 8 runs (4 to 30 atoms): 3 to 71 s each on 8 vCPUs (AMD EPYC, Intel Xeon).", "CCSD(T) of a molecule or a capped cluster in a triple-zeta basis, with MP2 in a quadruple-zeta one, in our DFT code (26 atoms): 246 s on 16 vCPUs (AMD EPYC).", "CCSD(T) of a molecule or a capped cluster in a triple-zeta basis, with MP2 in a quadruple-zeta one, in our DFT code, 3 runs (4 to 16 atoms): 6 to 44 s each on 8 vCPUs (AMD EPYC, Intel Xeon).", "CCSD(T) of a molecule or a capped cluster in a triple-zeta basis, with MP2 in a quadruple-zeta one, in our DFT code, 4 runs (30 atoms): 120 to 337 s each on 32 vCPUs (AMD EPYC, AMD EPYC 9755, Intel Xeon)."]}